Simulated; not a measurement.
{"formula": "Y6BSe5", "space_group": "C2/m", "property": "relaxed structure and formation energy", "method": {"name": "r²SCAN", "program": "dft", "known_error": "On compounds other than oxides and halides in our tests, it missed measured formation enthalpies by 0.06 eV per atom and volumes by 1.6% on average. Its competing phases and elements may have used any of our builds. Put on one zero, their energies agreed within 0.13 meV per atom in nine of ten, but about one magnetic run in fifty ended in another state."}, "notes": ["A learned potential took the relaxation's first steps, and DFT finished it. No distortion of lower symmetry was looked for, except any that an order of spins or orbitals brings, so the crystal may be unstable against one.", "The hull is built from a list of measured and predicted phases of these elements, in the same method. Most of those were relaxed by a learned potential and then loosely by DFT, which in a few left the potential's cell as it was.", "In our tests the cohesive energies of 22 transition metals missed by 0.4 eV per atom on average, and a compound carries its elements' errors in proportion.", "The states at the Fermi level are averaged over about 0.1 eV.", "A label such as Y1 counts that element's sites, in the structure's order.", "Our list of phases has no other structure of this formula, so none was compared."], "structure": {"cell": {"a": 7.029, "b": 12.119, "c": 7.002, "beta": 109.48}, "sites": [["Y", "4i", 0.2236, 0, 0.7685], ["Y", "8j", 0.2268, 0.1513, 0.2287], ["B", "2a", 0, 0, 0], ["Se", "2d", 0, 0.5, 0.5], ["Se", "4g", 0, 0.3344, 0], ["Se", "4h", 0, 0.1742, 0.5]], "relaxed_in": "r²SCAN", "before_relaxation": {"source": "a calculated one from the Alexandria database", "space_group": "C2/m", "cell": {"a": 7.052, "b": 12.149, "c": 7.022, "beta": 109.48}, "sites": [["Y", "4i", 0.2232, 0, 0.7686], ["Y", "8j", 0.2265, 0.1512, 0.2282], ["B", "2a", 0, 0, 0], ["Se", "2d", 0, 0.5, 0.5], ["Se", "4g", 0, 0.3345, 0], ["Se", "4h", 0, 0.1744, 0.5]]}}, "values": {"formation_energy_eV_per_atom": -1.854, "energy_above_hull_meV_per_atom": 0, "cohesive_energy_eV_per_atom": 5.48, "band_gap_eV": 0.0, "states_at_fermi_level_per_eV_per_atom": 0.38, "unenhanced_sommerfeld_coefficient_mJ_per_K2_per_mol_of_atoms": 0.89, "density_g_per_cm3": 5.55, "volume_Å3_per_atom": 23.43, "magnetic_order": "none", "dimensions_of_bonding": 3, "is_polar": false, "nearest_neighbours_Å": {"Y–B": 2.6, "Y–Se": 2.87}, "neighbours": {"Y1": "1 B at 2.61 Å, 5 Se (2 at 2.89, 2 at 2.91 and 1 at 3.12 Å) and 4 Y (2 at 3.66 and 2 at 3.70 Å) [YBSe₅ octahedron, angles 84 to 95°]", "Y2": "1 B at 2.60 Å, 5 Se (2 at 2.87, 2 at 2.89 and 1 at 3.06 Å) and 4 Y at 3.66 to 3.70 Å [YBSe₅ octahedron, angles 84 to 97°]", "B": "6 Y (4 at 2.60 and 2 at 2.61 Å)", "Se1": "6 Y (4 at 2.87 and 2 at 3.12 Å)", "Se2": "6 Y at 2.89 Å", "Se3": "6 Y (2 at 2.87, 2 at 2.91 and 2 at 3.06 Å)"}, "lowest_mixture_of_other_formulas": [{"formula": "Y5BSe4", "space_group": "I4/m", "share_of_atoms": 0.833, "formation_energy_eV_per_atom": -1.784, "structure_is_from": "Alexandria"}, {"formula": "YSe", "space_group": "Fm-3m", "share_of_atoms": 0.167, "formation_energy_eV_per_atom": -2.008, "structure_is_from": "the Materials Project"}], "energy_above_that_mixture_meV_per_atom": -33}, "notes_on_the_results": {"notes": ["Through its 5 Se, each Y shares edges with 8 Y, and corners with 9 Y (Y–Se–Y 79 to 180°). That count leaves out B.", "The formation energy is relative to hcp Y (ferromagnetic in r²SCAN, unlike the real metal; the moments lower that metal by about 40 meV per Y atom), α-rhombohedral B and trigonal Se.", "The relaxed crystal is itself among the listed phases, one from Alexandria.", "No lower state came from starting with parallel spins. The first, coarse run had moments, which died in the relaxation."]}, "run_times": {"relaxation_and_ground_state": ["The learned potential PET-MAD, first guess at the structure, which DFT may not use (12 atoms): 15 s on 4 vCPUs (AMD EPYC).", "r²SCAN single point, 2 runs (12 atoms): 14 s (5×5×5 k-mesh, light settings) and 24 s (36 k-points, spin-polarised) on 4 vCPUs (AMD EPYC).", "r²SCAN single point, 3 runs (12 atoms): from 10 s (5×5×5 k-mesh, spin-polarised, light settings) to 13 s (288 k-points) on 16 vCPUs (AMD EPYC), summing to 35 s.", "r²SCAN relaxation (12 atoms, 135 k-points, spin-polarised, 5 steps): 24 s on 16 vCPUs (AMD EPYC).", "r²SCAN single point with band energies (12 atoms, 180 k-points, bands at 230 k-points): 22 s on 16 vCPUs (AMD EPYC).", "Together these used 25 vCPU-minutes."]}}